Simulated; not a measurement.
{"formula": "LaSiP3", "space_group": "P2_1/c", "property": "point defect", "of": {"defect": "Si vacancy"}, "method": {"name": "HSE06 supercell at one k-point, with the atoms held where r²SCAN left them after a search in PBEsol, and corrected for its size", "program": "VASP 6.6.1, with our DFT code for the band gap and the permittivities, and pydefect 0.10.1 for the correction"}, "notes": ["Charges from +2 to −2 were calculated, in a supercell of 80 atoms whose images lie 11.4 Å apart. There, at one mean-value k-point, away from Γ, VASP relaxed 20 defect structures with PBEsol, and then, with r²SCAN, the best at each charge that the defect held. A relaxation stops, often at its first step in the second functional, once it is predicted to gain under 4 meV more in the first or 8 meV in the second, and that gain is counted. One that runs out of steps may have up to 50 meV left. The size correction (after Kumagai and Oba) uses a static permittivity of 17.0 to 19.3 by axis."], "caution": "Some of these results are doubtful; see the notes after them.", "values": {"host_band_gap_eV": 1.27, "stable_charges": [0], "further_charges_may_be_stable": true, "transition_levels": []}, "structure": {"cell": {"a": 4.359, "b": 12.88, "c": 7.904, "beta": 93.62}, "sites": [["La", "4e", 0.1724, 0.1876, 0.0402], ["Si", "4e", 0.4724, 0.5542, 0.82], ["P", "4e", 0.1601, 0.058, 0.4555], ["P", "4e", 0.3213, 0.7099, 0.7429], ["P", "4e", 0.3321, 0.526, 0.3986]], "relaxed_in": "r²SCAN", "starting_structure": "a calculated one from the Open Quantum Materials Database"}, "ground_state": {"method": "r²SCAN", "program": "our DFT code", "energy_above_hull_meV_per_atom": 5, "magnetic_order": "none"}, "notes_on_the_results": {"notes": ["VASP then ran HSE06 on five of the defect's structures and on the perfect cell, with the atoms held. Those are the states that were stable in r²SCAN or might become so, and the hybrid hasn't tested any other charge. The valence-band top is the perfect cell's highest level, moved by r²SCAN's step from its k-point to the true top, and the gap of 1.3 eV is HSE06's by our DFT code.", "The defect is neutral at every Fermi level, with no level found in the gap. No positive state was found to be stable in the gap (though the crossing (+2/0) lies only 0.31 eV inside the valence band). No negative state was found to be stable in the gap (though the crossing (0/−2) lies only 0.02 eV inside the conduction band).", "Counting from the valence-band top, the study from r²SCAN's energies, in the same gap, has no level in the gap.", "At a charge of 0, one P atom nearby moves 2.1 Å, into the empty site, and then has 3 P at 2.15 to 2.28 Å.", "Much of the conduction-band bottom lies on La, whose 4f levels r²SCAN misplaces, so the defect's levels are less sure than usual.", "At a charge of 0 it has in effect become P on Si's site beside a vacancy of P. No barrier to that change was calculated, so a plain vacancy may persist, with other levels. Only the nearest neighbours are listed, so longer bonds may be left out.", "The study in r²SCAN has these doubts, which the hybrid hasn't tested. Two or more of the vacancy's holes can bond the anions around it in many ways, and the search began from few of those. In our tests on cations' vacancies a wider one lowered some states by over 1 eV, and changed the stable charges of 25 of 38, mostly by adding a positive one low in the gap. So at the charges that hold that many holes the energy may be too high, and a stable charge or a level may be missing or wrong.", "The remaining notes are on the crystal's structure and ground state.", "The crystal lies 5 meV per atom above another structure of this formula, one from the Materials Project in space group Pna2_1.", "At its size, the gap in r²SCAN is typically 20 to 40% too narrow, by our tests, and can be under half the real one."], "on_the_method": {"known_error": "This sort of defect wasn't checked systematically, but donors' levels deeper than 0.1 eV were 0.3 eV from measured ones on average, and anion vacancies' 0.5 eV."}}, "run_times": {"this_property": ["Our DFT code, r²SCAN single point (20 atoms, 24 k-points): 12 s on 4 vCPUs (AMD EPYC).", "Our DFT code, HSE06 single point with band energies (20 atoms, 54 k-points, bands at 5 k-points): 4.9 min on 32 vCPUs (AMD EPYC).", "Our DFT code, r²SCAN single point with band energies (20 atoms, 48 k-points, bands at 4 k-points): 16 s on 4 vCPUs (AMD EPYC).", "Our DFT code, r²SCAN DFPT Γ-point phonons, permittivity and Born charges with their ground state (20 atoms, 56 k-points, further k-points of its own for the field's response): 2.0 min on 16 vCPUs (AMD EPYC).", "pydefect, finite-size charge corrections, 24 runs: 2 to 3 s each on 4 vCPUs (AMD EPYC), summing to 63 s.", "Its runs, timed or not, include those on the perfect crystal, and the semilocal search for the defect's structures."]}}